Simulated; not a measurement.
{"formula": "Cd3BeSe4", "space_group": "P-43m", "property": "point defect", "of": {"defect": "Al on Be's site"}, "method": {"name": "r²SCAN+rVV10 supercell at one k-point, searched from several starting structures in PBEsol, corrected for its size, and set against HSE06's band edges", "program": "VASP 6.6.1, with our DFT code for the band edges and the permittivity, and pydefect 0.10.1 for the correction"}, "notes": ["Charges from +1 to −1 were calculated, in a supercell of 48 atoms whose images lie 10.1 Å apart. There, at one mean-value k-point, away from Γ, VASP relaxed eleven defect structures with PBEsol, and then, with r²SCAN+rVV10, the best at each charge that the defect held. A relaxation stops, often at its first step in the second functional, once it is predicted to gain under 4 meV more in the first or 8 meV in the second, and that gain is counted. One that runs out of steps may have up to 50 meV left. The size correction (after Kumagai and Oba) uses a static permittivity of 9.6.", "Only the nearest neighbours are listed, so longer bonds may be left out.", "The remaining notes are on the crystal's structure and ground state.", "The gap in r²SCAN+rVV10 is typically 20 to 30% too narrow, by our tests."], "caution": "Some of these results are doubtful; see the notes after them.", "structure": {"cell": {"a": 5.855}, "sites": [["Cd", "3c", 0, 0.5, 0.5], ["Be", "1a", 0, 0, 0], ["Se", "4e", 0.2238, 0.2238, 0.2238]], "relaxed_in": "r²SCAN+rVV10", "starting_structure": "a calculated one from the Alexandria database"}, "values": {"host_band_gap_eV": 2.12, "stable_charges": [1, 0], "transition_levels": [{"charges": "+1/0", "above_valence_band_eV": 2.1, "below_conduction_band_eV": 0.02, "kind": "shallow donor"}], "formation_energy_with_fermi_level_at_valence_band_top_eV": {"+1": -1.72, "0": 0.38}, "formation_energy_with_fermi_level_in_mid_gap_eV": -0.66, "growth_for_these_energies": {"favours_the_defect": "most", "chemical_potentials_from_elements_at_0_K_eV": {"Al": -0.44, "Be": -0.43}, "in_equilibrium_with": ["the phases into which the crystal would decompose, in its place", "elemental Cd", "solid BeSe from the Materials Project", "solid CdSe from the Materials Project", "solid CdAl₂Se₄ from the Materials Project"]}}, "ground_state": {"method": "r²SCAN+rVV10", "program": "our DFT code", "energy_above_hull_meV_per_atom": 37, "magnetic_order": "none"}, "notes_on_the_results": {"notes": ["Aligned by the mean electrostatic potential, HSE06's valence-band top lies 0.27 eV below r²SCAN+rVV10's, and its conduction-band bottom 0.22 eV above r²SCAN+rVV10's, whose gap is 1.63 eV with the supercell's settings. Unless it is said below, a deep level stays put while those edges move, so its depth changes by that edge's shift.", "The level (+1/0) is shallow: no deeper state of its electron was found by a search that began in PBEsol, and a hydrogen-like model with a calculated band mass of 0.15 free-electron masses binds it by roughly 0.022 eV.", "At a charge of +1, it has 4 Se at 2.41 Å, where Be had 4 Se at 2.27 Å.", "These energies put the crystal 37 meV per atom above its competing phases of other formulas, so it is taken as level with them, which narrows the chemical potentials' range or fixes them.", "With the Fermi level at the valence-band top, the formation energy is 4.07 eV at a charge of −1. By these runs that charge is never stable, and in a larger cell the defect may not keep it.", "With the Fermi level less than 1.72 eV above the valence-band top its energy is below zero, so it would form until it had pushed the Fermi level back."], "on_the_method": {"known_error": "Twenty donors' levels were 0.15 eV from measured ones on average, but the seven deeper than 0.1 eV were 0.4 off and the worst 1.4; formation energies were 0.5 eV off for Schottky and Frenkel pairs, nearly all in halides, and a like calculation of neutral oxygen vacancies was 0.8 eV off."}}, "run_times": {"this_property": ["Our DFT code, r²SCAN single point, 2 runs (8 atoms): 6 s (54 k-points) and 11 s (256 k-points) on 4 vCPUs (AMD EPYC).", "Our DFT code, r²SCAN single point with band energies, 2 runs (8 atoms, 54 k-points): 7 s (bands at 6 k-points) and 8 s (bands at 19 k-points) on 4 vCPUs (AMD EPYC).", "Our DFT code, HSE06 single point with band energies (8 atoms, 54 k-points, bands at 1 k-point): 24 s on 16 vCPUs (AMD EPYC).", "Our DFT code, r²SCAN single point with band energies (8 atoms, 5×5×5 k-mesh, bands at 4 k-points): 7 s on 4 vCPUs (AMD EPYC).", "Our DFT code, r²SCAN DFPT Γ-point phonons, permittivity and Born charges with their ground state (8 atoms, 5×5×5 k-mesh, further k-points of its own for the field's response): 39 s on 16 vCPUs (AMD EPYC).", "pydefect, finite-size charge corrections, 10 runs: 2 to 3 s each on 4 vCPUs (AMD EPYC), summing to 22 s.", "Its runs, timed or not, include those on the perfect crystal, and any on an element, but not those behind its hull of competing phases."]}}